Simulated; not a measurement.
{"formula": "Mg2GeSe4", "space_group": "Pnma", "property": "phonon spectrum", "method": {"name": "harmonic phonons by finite displacements in r²SCAN", "program": "The DFT code for the forces and phonopy 4.13 for the interpolation, with our own scripts for the force constants and sums", "known_error": "In our tests of r²SCAN on insulators without moments, the highest optical frequency at Γ, without any longitudinal shift, was typically 1.3% from the measured one (91 crystals) and the entropy at 298 K 1.2% (62), with nine in ten within about 6 and 4%, but one soft polar mode was 30% too low."}, "notes": ["The force constants are from frozen waves at 8 distinct wavevectors, on a superlattice that is at least 12 Å across.", "The LO–TO splitting is from Born charges and ε∞ found by perturbation theory with r²SCAN.", "The optical frequencies at Γ are without the shift of the longitudinal modes.", "The sums over the modes are given whether or not the crystal survives to each temperature, and leave out anharmonicity and thermal expansion.", "An instability between the calculated wavevectors could be missed, as could a weak one to a uniform strain.", "The Debye temperature is that of a Debye spectrum with the same mean frequency, and can lie far from the usual one, which rests on the sound waves.", "The dispersion's lines are in the reciprocal axes of the conventional cell, and run from Γ up to the wave that doubles the primitive cell. A point with * is interpolated, which is least sure for the lowest branches, and can make a real mode imaginary. At ζ = 0 the longitudinal modes have their shift for that direction.", "Wavevectors q are in the reciprocal axes of the conventional cell.", "The remaining notes are on the crystal's structure and ground state.", "The gap in r²SCAN is typically 20 to 30% too narrow, by our tests."], "caution": "The crystal's structure or ground state is in some doubt; see the notes after the results.", "structure": {"cell": {"a": 13.503, "b": 7.856, "c": 6.341}, "sites": [["Mg", "4a", 0, 0, 0], ["Mg", "4c", 0.2312, 0.25, 0.4968], ["Ge", "4c", 0.4116, 0.25, 0.9108], ["Se", "4c", 0.0709, 0.25, 0.748], ["Se", "4c", 0.4073, 0.25, 0.2787], ["Se", "8d", 0.168, 0.5157, 0.2458]], "relaxed_in": "r²SCAN", "starting_structure": "a calculated one from the Materials Project"}, "values": {"has_imaginary_modes": false, "highest_frequency_cm-1": 323, "optical_frequencies_at_gamma_cm-1": [42, 49, 57, 64, 66, 66, 73, 74, 76, 79, 82, 86, 87, 88, 89, 94, 100, 103, 106, 107, 107, 108, 110, 110, 112, 114, 118, 118, 119, 120, 125, 129, 131, 133, 133, 146, 150, 152, 154, 160, 179, 183, 184, 186, 189, 192, 195, 196, 202, 204, 204, 206, 207, 210, 213, 213, 214, 219, 225, 227, 230, 230, 242, 249, 250, 253, 263, 265, 269, 269, 275, 276, 277, 292, 296, 296, 300, 301, 301, 314, 319], "highest_longitudinal_frequency_at_gamma_cm-1": 320, "frequencies_at_zone_boundary_cm-1": {"q = (1/2, 0, 0)": [27, 27, 28, 28, 49, 49, 63, 63, 71, 71, 76, 76, 82, 82, 84, 84, 94, 94, 99, 99, 101, 101, 103, 103, 108, 108, 112, 112, 113, 113, 116, 116, 126, 126, 132, 132, 141, 141, 145, 145, 149, 149, 170, 170, 182, 182, 190, 190, 193, 193, 199, 199, 202, 202, 207, 207, 213, 213, 213, 213, 222, 222, 237, 237, 241, 241, 250, 250, 265, 265, 267, 267, 270, 270, 285, 285, 294, 294, 297, 297, 309, 309, 315, 315], "q = (0, 1/2, 0)": [47, 47, 48, 48, 57, 57, 61, 61, 72, 72, 73, 73, 83, 83, 87, 87, 97, 97, 99, 99, 106, 106, 108, 108, 109, 109, 119, 119, 119, 119, 123, 123, 128, 128, 131, 131, 137, 137, 144, 144, 153, 153, 154, 154, 187, 187, 192, 192, 196, 196, 200, 200, 204, 204, 206, 206, 211, 211, 214, 214, 219, 219, 220, 220, 238, 238, 239, 239, 264, 264, 270, 270, 271, 271, 290, 290, 297, 297, 300, 300, 302, 302, 304, 304], "q = (1/2, 1/2, 0)": [48, 48, 48, 48, 55, 55, 55, 55, 78, 78, 78, 78, 81, 81, 81, 81, 96, 96, 96, 96, 107, 107, 107, 107, 118, 118, 118, 118, 121, 121, 121, 121, 129, 129, 129, 129, 137, 137, 137, 137, 157, 157, 157, 157, 189, 189, 189, 189, 198, 198, 198, 198, 205, 205, 205, 205, 212, 212, 212, 212, 219, 219, 219, 219, 239, 239, 239, 239, 265, 265, 265, 265, 279, 279, 279, 279, 300, 300, 300, 300, 305, 305, 305, 305], "q = (1/2, 0, 1/2)": [52, 52, 60, 60, 64, 64, 64, 64, 68, 68, 70, 70, 73, 73, 88, 88, 94, 94, 99, 99, 104, 104, 106, 106, 108, 108, 112, 112, 124, 124, 126, 126, 127, 127, 131, 131, 136, 136, 144, 144, 146, 146, 151, 151, 183, 183, 192, 192, 192, 192, 196, 196, 204, 204, 207, 207, 213, 213, 217, 217, 221, 221, 233, 233, 244, 244, 248, 248, 257, 257, 265, 265, 269, 269, 274, 274, 288, 288, 304, 304, 317, 317, 318, 318], "q = (0, 0, 1/2)": [52, 52, 57, 57, 57, 57, 65, 65, 69, 69, 74, 74, 76, 76, 86, 86, 92, 92, 98, 98, 105, 105, 106, 106, 108, 108, 115, 115, 124, 124, 126, 126, 127, 127, 131, 131, 137, 137, 141, 141, 146, 146, 153, 153, 184, 184, 188, 188, 194, 194, 195, 195, 203, 203, 208, 208, 216, 216, 217, 217, 221, 221, 234, 234, 236, 236, 248, 248, 258, 258, 268, 268, 269, 269, 275, 275, 288, 288, 303, 303, 316, 316, 322, 322], "q = (1/2, 1/2, 1/2)": [60, 60, 60, 60, 72, 72, 72, 72, 77, 77, 77, 77, 84, 84, 84, 84, 91, 91, 91, 91, 96, 96, 96, 96, 120, 120, 120, 120, 125, 125, 125, 125, 130, 130, 130, 130, 139, 139, 139, 139, 149, 149, 149, 149, 185, 185, 185, 185, 195, 195, 195, 195, 208, 208, 208, 208, 214, 214, 214, 214, 223, 223, 223, 223, 243, 243, 243, 243, 252, 252, 252, 252, 284, 284, 284, 284, 289, 289, 289, 289, 313, 313, 313, 313], "q = (0, 1/2, 1/2)": [64, 64, 66, 66, 68, 68, 73, 73, 73, 73, 76, 76, 82, 82, 84, 84, 89, 89, 91, 91, 96, 96, 100, 100, 114, 114, 119, 119, 125, 125, 129, 129, 131, 131, 132, 132, 138, 138, 140, 140, 148, 148, 148, 148, 185, 185, 185, 185, 193, 193, 195, 195, 208, 208, 210, 210, 214, 214, 215, 215, 221, 221, 225, 225, 239, 239, 248, 248, 252, 252, 252, 252, 280, 280, 284, 284, 287, 287, 292, 292, 312, 312, 314, 314]}, "dispersion_cm-1": {"(ζ, 0, 0)": {"ζ = 0": [0, 0, 0, 42, 49, 57, 64, 66, 66, 73, 74, 76, 79, 82, 86, 87, 88, 89, 94, 100, 103, 106, 107, 107, 108, 110, 110, 112, 115, 118, 119, 119, 120, 125, 129, 131, 133, 133, 146, 150, 152, 155, 160, 179, 183, 184, 186, 190, 192, 195, 196, 202, 204, 204, 207, 208, 210, 213, 213, 214, 219, 225, 228, 230, 242, 249, 250, 251, 263, 265, 266, 269, 269, 275, 276, 292, 292, 296, 296, 300, 301, 314, 315, 319], "ζ = 1/4*": [14, 14, 26, 37, 41, 59, 65, 67, 68, 71, 72, 77, 77, 81, 84, 88, 91, 93, 94, 101, 102, 103, 105, 106, 107, 109, 110, 111, 114, 116, 117, 121, 122, 125, 128, 132, 135, 138, 147, 147, 151, 151, 164, 177, 182, 183, 187, 191, 191, 195, 196, 201, 202, 204, 207, 208, 211, 213, 213, 214, 219, 225, 230, 233, 241, 248, 249, 250, 264, 265, 267, 267, 268, 274, 279, 290, 293, 295, 296, 299, 303, 314, 314, 317], "ζ = 1/2": [27, 27, 28, 28, 49, 49, 63, 63, 71, 71, 76, 76, 82, 82, 84, 84, 94, 94, 99, 99, 101, 101, 103, 103, 108, 108, 112, 112, 113, 113, 116, 116, 126, 126, 132, 132, 141, 141, 145, 145, 149, 149, 170, 170, 182, 182, 190, 190, 193, 193, 199, 199, 202, 202, 207, 207, 213, 213, 213, 213, 222, 222, 237, 237, 241, 241, 250, 250, 265, 265, 267, 267, 270, 270, 285, 285, 294, 294, 297, 297, 309, 309, 315, 315]}, "(0, ζ, 0)": {"ζ = 0": [0, 0, 0, 42, 49, 57, 64, 66, 67, 73, 74, 76, 79, 82, 87, 87, 88, 89, 94, 102, 103, 106, 107, 107, 108, 110, 110, 112, 114, 118, 119, 119, 120, 125, 129, 131, 133, 133, 146, 150, 152, 154, 160, 179, 184, 186, 189, 189, 192, 196, 202, 202, 204, 204, 206, 207, 210, 213, 213, 214, 219, 225, 227, 230, 230, 242, 249, 253, 263, 265, 266, 269, 275, 276, 277, 292, 296, 296, 300, 301, 301, 310, 314, 319], "ζ = 1/4*": [24, 24, 42, 49, 52, 59, 64, 66, 68, 72, 76, 76, 79, 82, 86, 89, 91, 92, 93, 98, 105, 106, 107, 108, 108, 113, 113, 114, 115, 120, 121, 125, 126, 126, 127, 134, 135, 135, 141, 144, 151, 154, 158, 169, 186, 187, 188, 193, 193, 198, 200, 203, 204, 205, 205, 207, 208, 209, 213, 216, 218, 223, 225, 226, 232, 241, 243, 248, 264, 265, 267, 268, 272, 279, 281, 293, 295, 297, 299, 299, 300, 308, 308, 312], "ζ = 1/2": [47, 47, 48, 48, 57, 57, 61, 61, 72, 72, 73, 73, 83, 83, 87, 87, 97, 97, 99, 99, 106, 106, 108, 108, 109, 109, 119, 119, 119, 119, 123, 123, 128, 128, 131, 131, 137, 137, 144, 144, 153, 153, 154, 154, 187, 187, 192, 192, 196, 196, 200, 200, 204, 204, 206, 206, 211, 211, 214, 214, 219, 219, 220, 220, 238, 238, 239, 239, 264, 264, 270, 270, 271, 271, 290, 290, 297, 297, 300, 300, 302, 302, 304, 304]}, "(0, 0, ζ)": {"ζ = 0": [0, 0, 0, 42, 49, 57, 64, 66, 66, 73, 74, 76, 79, 82, 86, 87, 89, 89, 94, 100, 103, 106, 107, 107, 108, 110, 110, 112, 114, 118, 119, 119, 120, 125, 129, 131, 133, 133, 146, 150, 152, 154, 160, 179, 183, 184, 186, 189, 192, 195, 200, 202, 204, 204, 206, 207, 213, 213, 214, 215, 219, 227, 227, 230, 230, 249, 250, 253, 263, 265, 269, 269, 275, 276, 277, 280, 292, 296, 297, 301, 301, 313, 319, 320], "ζ = 1/4*": [30, 31, 48, 61, 61, 61, 62, 63, 65, 70, 75, 75, 81, 82, 83, 84, 88, 92, 94, 95, 98, 98, 106, 108, 111, 114, 115, 116, 117, 120, 121, 123, 124, 125, 127, 128, 131, 138, 142, 146, 146, 152, 160, 167, 184, 184, 187, 190, 194, 195, 197, 198, 201, 206, 208, 210, 214, 215, 215, 217, 220, 227, 229, 230, 234, 244, 248, 249, 261, 265, 266, 270, 274, 274, 274, 276, 280, 292, 303, 308, 310, 311, 320, 321], "ζ = 1/2": [52, 52, 57, 57, 57, 57, 65, 65, 69, 69, 74, 74, 76, 76, 86, 86, 92, 92, 98, 98, 105, 105, 106, 106, 108, 108, 115, 115, 124, 124, 126, 126, 127, 127, 131, 131, 137, 137, 141, 141, 146, 146, 153, 153, 184, 184, 188, 188, 194, 194, 195, 195, 203, 203, 208, 208, 216, 216, 217, 217, 221, 221, 234, 234, 236, 236, 248, 248, 258, 258, 268, 268, 269, 269, 275, 275, 288, 288, 303, 303, 316, 316, 322, 322]}}, "density_of_states": {"bin_width_cm-1": 20, "percent_of_modes": [0, 1, 4, 10, 10, 10, 10, 6, 1, 9, 11, 5, 5, 6, 5, 6, 0]}, "mean_frequency_cm-1": 169, "mean_frequency_by_element_cm-1": {"Mg": 205, "Ge": 205, "Se": 141}, "debye_temperature_of_the_mean_frequency_K": 323, "widest_gap_cm-1": 0, "zero_point_energy_meV_per_atom": 31.3, "vibrational_free_energy_meV_per_atom": {"50 K": 31, "100 K": 27, "200 K": 7, "298 K": -23, "600 K": -159, "1000 K": -399}, "vibrational_entropy_J_per_K_mol_atoms": {"50 K": 3.9, "100 K": 11.9, "200 K": 25.1, "298 K": 34.1, "600 K": 51.0, "1000 K": 63.6}, "isochoric_heat_capacity_J_per_K_mol_atoms": {"50 K": 7.6, "100 K": 15.7, "200 K": 21.7, "298 K": 23.4, "600 K": 24.5, "1000 K": 24.8}, "isochoric_specific_heat_at_298_K_J_per_g_K": 0.374, "mean_on_site_force_constant_N_per_m": {"Mg": 66, "Ge": 222, "Se": 115}, "rms_displacement_along_one_axis_at_298_K_Å": {"Mg": 0.119, "Ge": 0.094, "Se": 0.101}, "rms_displacement_along_one_axis_at_0_K_Å": {"Mg": 0.063, "Ge": 0.041, "Se": 0.044}, "rms_displacement_by_axis_at_298_K_Å": {"Mg": {"a": 0.12, "b": 0.122, "c": 0.115}, "Ge": {"a": 0.098, "b": 0.101, "c": 0.083}, "Se": {"a": 0.103, "b": 0.105, "c": 0.095}}}, "ground_state": {"method": "r²SCAN", "program": "dft", "energy_above_hull_meV_per_atom": 0, "magnetic_order": "none"}, "notes_on_the_results": {"notes": ["The zone's boundary is listed only where a wave doubles the cell. The softest mode there has 73% of its kinetic energy on Se, 16% on Ge and 11% on Mg, and moves the atoms mostly along b.", "The spectrum has no gap wider than 6 cm⁻¹.", "The remaining notes are on the crystal's structure and ground state.", "Learned potentials relaxed some other structures of this formula and put them higher, and DFT didn't calculate them, so one may still be lower."]}, "run_times": {"this_property": ["r²SCAN single point, 115 runs: from 22 s (28 atoms, 48 k-points) to 1.7 min (56 atoms, 24 k-points) on 16 vCPUs, summing to 1.8 h.", "r²SCAN DFPT permittivity and Born charges with their ground state (28 atoms, 24 k-points, further k-points of its own for the field's response): 1.8 min on 16 vCPUs (AMD EPYC).", "phonopy, phonon spectrum and thermal properties from given force constants (28 atoms): 5 s on 4 vCPUs (AMD EPYC).", "phonopy, phonon density of states from given force constants (28 atoms): 3 s on 4 vCPUs (AMD EPYC).", "phonopy, phonon dispersion from given force constants (28 atoms): 2 s on 4 vCPUs (AMD EPYC).", "Together these used 30 vCPU-hours."]}}